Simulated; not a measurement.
{"formula": "MgAg2Au2", "space_group": "C2/m", "property": "plasma frequency and Fermi velocity", "method": {"name": "r²SCAN", "program": "The DFT code and BoltzTraP2 26.3.1", "known_error": "In our tests on 28 metals, its plasma frequencies missed the measured ones by 13% in the median and were mostly too high, most of all in the magnets Fe and FeSn, at 1.7 and 2.6 times the measured."}, "notes": ["BoltzTraP2 interpolated the bands from 641 irreducible k-points. The sums over the Fermi surface are at 300 K, without spin–orbit coupling. The plasma frequency is Drude's, unscreened. All electrons are taken to have one mean free path λ, which isn't calculated. Correlations that make electrons heavier are left out."], "structure": {"cell": {"a": 9.067, "b": 4.103, "c": 6.443, "beta": 133.6}, "sites": [["Mg", "2a", 0, 0, 0], ["Ag", "4i", 0.1978, 0, 0.5966], ["Au", "4i", 0.4013, 0, 0.1953]], "relaxed_in": "r²SCAN", "starting_structure": "a calculated one from the Alexandria database"}, "values": {"plasma_frequency_eV": 8.08, "rms_fermi_velocity_1e5_m_per_s": 12.8, "resistivity_times_mean_free_path_1e-16_ohm_m2": 9.74, "lowest_plasma_frequency_eV": 7.71, "highest_plasma_frequency_eV": 8.58, "resistivity_times_mean_free_path_along_best_axis_1e-16_ohm_m2": 8.65, "resistivity_times_mean_free_path_along_worst_axis_1e-16_ohm_m2": 10.5}, "ground_state": {"method": "r²SCAN", "program": "dft", "energy_above_hull_meV_per_atom": 24, "magnetic_order": "none"}, "notes_on_the_results": {"notes": ["The plasma frequency is 8.58 eV at 15° from the normal to the ab plane, 7.91 along b and 7.71 at 15° from a, with a root mean square of 8.08. On their own k-mesh, these sums have 0.27 states per eV and atom at the Fermi level.", "The resistivity times λ is 8.65 × 10⁻¹⁶ Ω m² at 14° from the normal to the ab plane, 10.3 along b and 10.5 at 14° from a, with a harmonic mean of 9.74."]}, "run_times": {"this_property": ["r²SCAN single point with band energies, 2 runs (5 atoms, 500 k-points): 21 s (bands at 242 k-points) and 24 s (bands at 320 k-points) on 4 vCPUs (AMD EPYC).", "r²SCAN single point with band energies (5 atoms, 500 k-points, bands at 641 k-points): 10 s on 16 vCPUs (AMD EPYC).", "BoltzTraP2, band interpolation and Boltzmann transport, 2 runs (5 atoms, 4 bands): 11 s (242 irreducible k-points) and 12 s (641 irreducible k-points) on 4 vCPUs (AMD EPYC).", "Together these used 7.2 vCPU-minutes."]}}